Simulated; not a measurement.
{"material": "amorphous SiO₂/largely crystalline HfO₂ with an oxide layer of 75% Sc and 25% Ag", "family": "dipole layers between amorphous silica and largely crystalline hafnia", "design": {"dopant": "Sc", "codopant": "Ag", "share": 25}, "added_cations_1e14_per_cm2": {"Ag": 1.81, "Sc": 5.44}, "method": "Learned potentials made this structure. NEP89 quenched the two films, and PET-MAD relaxed them, and then, with every mass set to 25 u, melted the middle of the stack at 5000 K, held it at 3200 K for 4.5 ps, cooled it to 1400 K in 9 ps and then to 100 K, and relaxed it. r²SCAN at 500 eV (PAW, Γ point, dipole correction) then relaxed it for up to 12 steps, towards 0.12 eV/Å. Atoms tagged 0 stayed where the potentials put them, and those tagged 2 moved as one body. The undoped stacks' and crystalline oxides' values were calculated beforehand in the DFT code, with the same PAW files. A threshold shift is the vacuum step of a blank, which is the same stack with a layer of HfO₂, less this stack's.", "check_against_measurements": "This method missed its check: for six elements, differences between mean shifts were 0.32 V off, where 0.25 was allowed and predicting no change gives 0.44. That supports a large change's direction, and not its size. The other quantities are unchecked. No measured shift was compared for Ag. Measured with Sc alone, in other stacks: −0.05 V for a whole film of its oxide, with fixed charge taken out (Adachi et al., ECS Transactions 11(4), 157, 2007).", "limits": "There is no silicon channel, gate metal or fixed charge, and the layer was put at the interface by hand. The potentials have no explicit long-range electrostatics. PET-MAD's energies favour large dipoles more than r²SCAN's do, so it probably exaggerates differences between layers. The slab's free faces can set its gap. The melt's height is fixed by an assumed volume for each oxide, which the added thickness mostly repeats.", "note": "This is one small glass. Its step scatters from glass to glass by 0.6 to 1.2 V, depending on the layer, so only the mean of many is a prediction. A state's shares are as the DFT code divides it among the atoms, and another division would give other shares.", "zero_of_the_shifts": "The blank only adds HfO₂ to HfO₂, which should shift nothing, yet its vacuum step lies 0.26 ± 0.05 V from that of the stack with no layer, for an unknown cause. So the zero of these shifts is unsure by about that much, and those from the blank were mostly more negative than the measured ones.", "threshold_shift_of_all_cells_V": {"mean": -0.388, "standard_error": 0.074, "cells": 125, "mean_from_the_stack_with_no_layer": -0.122}, "r2SCAN": {"vacuum_step_hafnia_less_silica_eV": -0.463, "slab_gap_eV": 3.555, "highest_filled_state_shares": {"Si": 0.01, "O": 0.41, "Hf": 0.0, "Sc": 0.03, "Ag": 0.55}, "lowest_empty_state_shares": {"Si": 0.07, "O": 0.52, "Hf": 0.16, "Sc": 0.09, "Ag": 0.15}, "threshold_shift_V": -1.045, "largest_force_left_eV_per_angstrom": 0.072, "dopants": {"Ag": {"effective_coordination_number": 3.57, "oxygen_bond_angstrom": 2.366, "share_of_its_oxygens_on_Si": 0.86, "share_of_its_oxygens_on_Hf": 0.29}, "Sc": {"effective_coordination_number": 4.7, "oxygen_bond_angstrom": 2.07, "share_of_its_oxygens_on_Si": 0.42, "share_of_its_oxygens_on_Hf": 0.65}}, "Si_O_Si_bridges": 39, "oxygens_on_one_Si": 18, "O_O_bonds": 0}, "structure_from_the_learned_potentials": {"cell_angstrom": [10.5, 10.5, 29.0], "elements": "Si O O O O O O Si O Si O O Si O Si Si O O O O O O O Si O Si Si Si O Si O O Si O Si O O O Si Si O O O O O O Si Si O O O O O O Si Si O O O O O Si Si O O O O Si O Si O Si O Hf Hf O Hf Hf Hf O O Hf Hf O O Hf Hf O Hf O O O O O O O Hf O Hf Hf O O O Hf O O O O O O Hf O O Hf O O O Hf O O O Hf O O O Hf O Hf O O O O O O O Hf Hf O Hf Hf O O O O O Sc Ag O Sc O Sc O Sc Sc O Sc O O Ag O O O", "tags": "000101010101000101100110101010011100000101101001111000110010110010111110122221212221221211212122211112212211221111111222222112211121212112212111111111111111111111", "positions_angstrom": [[4.192, 7.309, 6.58], [10.113, 2.678, 7.256], [5.676, 0.878, 5.458], [7.889, 4.617, 16.097], [7.445, 2.252, 6.963], [1.11, 6.532, 15.984], [2.158, 2.069, 6.734], [5.724, 9.746, 11.516], [2.629, 6.923, 6.352], [2.838, 0.427, 12.112], [1.363, 6.406, 8.68], [4.779, 5.959, 10.106], [7.486, 5.762, 8.914], [6.693, 7.176, 8.801], [5.198, 10.013, 6.277], [8.362, 0.266, 10.095], [8.448, 8.192, 6.713], [6.896, 6.691, 13.427], [7.654, 8.548, 15.217], [10.499, 6.681, 6.312], [5.989, 3.708, 5.59], [8.907, 3.957, 12.564], [0.404, 8.034, 10.428], [3.377, 1.341, 7.53], [2.878, 0.77, 13.662], [1.363, 6.176, 7.052], [6.332, 5.081, 16.388], [5.959, 2.256, 6.34], [4.373, 0.164, 11.61], [1.162, 3.162, 7.416], [6.44, 9.789, 7.298], [10.253, 5.811, 13.836], [1.005, 6.525, 10.261], [9.785, 0.069, 10.973], [8.837, 1.728, 7.56], [5.156, 6.067, 6.22], [8.263, 9.516, 9.116], [6.666, 4.734, 7.96], [5.213, 7.354, 9.418], [10.34, 4.74, 12.552], [4.788, 8.552, 5.673], [6.075, 3.652, 13.242], [7.528, 5.272, 10.425], [4.737, 2.256, 7.44], [6.949, 0.19, 10.913], [1.644, 3.34, 8.971], [6.424, 5.077, 6.366], [6.767, 0.71, 16.811], [8.104, 0.779, 15.968], [2.397, 6.184, 11.034], [2.124, 1.706, 11.336], [8.926, 6.031, 8.23], [8.643, 1.626, 9.168], [3.774, 10.405, 6.946], [4.73, 4.323, 13.825], [6.446, 8.044, 14.2], [4.245, 7.67, 8.177], [7.83, 5.786, 5.865], [5.314, 8.54, 10.515], [1.404, 4.589, 6.729], [6.394, 9.753, 17.555], [0.263, 9.274, 11.466], [8.938, 6.659, 6.72], [8.978, 0.225, 6.948], [3.549, 3.672, 10.528], [2.813, 1.052, 9.027], [0.003, 5.548, 11.131], [2.576, 2.455, 9.978], [1.802, 9.727, 11.724], [3.706, 5.221, 11.056], [6.127, 9.191, 13.0], [8.029, 9.513, 7.506], [2.723, 8.388, 17.307], [9.598, 1.661, 23.116], [4.35, 9.494, 22.015], [0.851, 8.055, 23.539], [6.099, 1.659, 23.116], [2.647, 5.176, 19.232], [9.598, 6.91, 23.115], [10.153, 8.745, 12.858], [2.6, 8.378, 21.722], [7.848, 9.497, 22.018], [2.599, 6.907, 23.112], [3.927, 6.888, 19.446], [0.846, 5.614, 23.481], [0.849, 4.244, 22.013], [9.798, 5.976, 19.405], [7.844, 5.617, 23.488], [0.923, 2.294, 17.537], [1.057, 6.974, 18.961], [7.85, 2.809, 23.542], [9.354, 6.918, 16.977], [6.099, 3.13, 21.727], [7.731, 4.358, 19.763], [7.85, 8.058, 23.542], [4.348, 8.055, 23.541], [7.847, 4.247, 22.016], [3.316, 5.368, 17.262], [7.713, 8.02, 17.45], [5.947, 0.217, 19.468], [4.583, 1.518, 18.836], [2.599, 3.127, 21.721], [4.347, 2.806, 23.54], [3.449, 6.965, 16.018], [7.844, 0.368, 23.491], [9.587, 0.408, 21.531], [3.521, 3.486, 14.372], [6.228, 6.457, 17.262], [0.851, 2.806, 23.54], [2.594, 0.403, 21.53], [2.732, 8.459, 19.344], [0.167, 1.155, 14.116], [4.44, 4.419, 19.86], [0.808, 7.605, 14.17], [0.72, 0.357, 17.791], [0.897, 9.447, 19.907], [9.611, 2.093, 18.733], [0.849, 9.494, 22.014], [9.598, 8.382, 21.727], [6.094, 0.406, 21.53], [0.846, 0.364, 23.483], [4.349, 4.244, 22.014], [2.595, 5.653, 21.529], [7.835, 9.975, 19.936], [7.893, 6.972, 19.219], [6.099, 6.907, 23.115], [6.093, 5.656, 21.529], [4.111, 2.696, 17.424], [0.404, 3.422, 15.881], [0.776, 4.634, 19.976], [4.349, 0.364, 23.486], [2.71, 7.436, 14.2], [6.1, 8.38, 21.727], [4.38, 9.499, 19.866], [9.586, 5.657, 21.53], [10.0, 5.223, 15.972], [8.089, 3.348, 18.163], [9.598, 3.131, 21.727], [2.599, 1.658, 23.113], [9.773, 0.097, 19.301], [4.348, 5.613, 23.485], [5.101, 7.968, 15.168], [7.107, 1.546, 18.219], [5.945, 3.904, 17.47], [4.285, 5.293, 12.571], [0.474, 8.369, 17.215], [6.269, 1.447, 13.876], [5.231, 5.219, 15.181], [9.18, 10.28, 14.59], [2.397, 3.205, 18.514], [5.865, 5.824, 19.465], [2.579, 1.879, 16.354], [9.751, 1.933, 12.628], [1.847, 2.38, 14.455], [9.769, 4.566, 17.921], [7.201, 5.07, 12.329], [0.862, 3.55, 12.876], [0.242, 9.026, 15.387], [4.163, 10.102, 15.085], [5.432, 1.393, 16.181], [9.249, 9.222, 17.925], [8.298, 0.856, 13.174]]}, "structure_after_r2SCAN": {"cell_angstrom": [10.5, 10.5, 29.0], "elements": "Si O O O O O O Si O Si O O Si O Si Si O O O O O O O Si O Si Si Si O Si O O Si O Si O O O Si Si O O O O O O Si Si O O O O O O Si Si O O O O O Si Si O O O O Si O Si O Si O Hf Hf O Hf Hf Hf O O Hf Hf O O Hf Hf O Hf O O O O O O O Hf O Hf Hf O O O Hf O O O O O O Hf O O Hf O O O Hf O O O Hf O O O Hf O Hf O O O O O O O Hf Hf O Hf Hf O O O O O Sc Ag O Sc O Sc O Sc Sc O Sc O O Ag O O O", "tags": "000101010101000101100110101010011100000101101001111000110010110010111110122221212221221211212122211112212211221111111222222112211121212112212111111111111111111111", "positions_angstrom": [[4.192, 7.309, 6.58], [10.113, 2.678, 7.256], [5.676, 0.878, 5.458], [8.035, 5.02, 15.839], [7.445, 2.252, 6.963], [1.202, 6.901, 15.761], [2.158, 2.069, 6.734], [5.69, 9.829, 11.409], [2.629, 6.923, 6.352], [2.829, 0.489, 12.103], [1.363, 6.406, 8.68], [4.779, 5.963, 10.127], [7.486, 5.762, 8.914], [6.693, 7.176, 8.801], [5.198, 10.013, 6.277], [8.37, 0.286, 10.089], [8.448, 8.192, 6.713], [7.012, 6.918, 13.276], [7.831, 8.776, 15.029], [10.499, 6.681, 6.312], [5.989, 3.708, 5.59], [9.098, 4.076, 12.562], [0.555, 8.148, 10.346], [3.377, 1.341, 7.53], [3.018, 1.012, 13.581], [1.363, 6.176, 7.052], [6.473, 5.441, 16.174], [5.959, 2.256, 6.34], [4.308, 0.204, 11.476], [1.162, 3.162, 7.416], [6.44, 9.789, 7.298], [10.414, 6.063, 13.661], [1.039, 6.605, 10.227], [9.899, 0.103, 10.776], [8.837, 1.728, 7.56], [5.156, 6.067, 6.22], [8.263, 9.516, 9.116], [6.666, 4.734, 7.96], [5.213, 7.354, 9.418], [10.49, 4.921, 12.468], [4.788, 8.552, 5.673], [6.176, 3.875, 13.182], [7.556, 5.26, 10.414], [4.737, 2.256, 7.44], [6.889, 0.265, 10.777], [1.644, 3.34, 8.971], [6.424, 5.077, 6.366], [6.871, 1.04, 16.495], [8.172, 1.056, 15.59], [2.396, 6.204, 11.013], [1.995, 1.684, 11.277], [8.926, 6.031, 8.23], [8.643, 1.626, 9.168], [3.774, 10.405, 6.946], [4.842, 4.501, 13.833], [6.596, 8.274, 14.061], [4.245, 7.67, 8.177], [7.83, 5.786, 5.865], [5.298, 8.559, 10.488], [1.404, 4.589, 6.729], [6.483, 10.105, 17.273], [0.273, 9.347, 11.389], [8.938, 6.659, 6.72], [8.978, 0.225, 6.948], [3.552, 3.646, 10.53], [2.813, 1.052, 9.027], [-0.037, 5.679, 11.015], [2.567, 2.451, 9.967], [1.776, 9.746, 11.923], [3.684, 5.212, 11.051], [6.194, 9.396, 12.888], [8.029, 9.513, 7.506], [2.822, 8.809, 17.044], [9.714, 2.09, 22.818], [4.466, 9.924, 21.717], [0.968, 8.485, 23.242], [6.215, 2.088, 22.819], [2.78, 5.573, 18.959], [9.714, 7.34, 22.817], [10.034, 8.815, 12.707], [2.716, 8.807, 21.425], [7.964, 9.926, 21.721], [2.716, 7.336, 22.814], [4.074, 7.31, 19.136], [0.962, 6.044, 23.184], [0.965, 4.673, 21.716], [9.905, 6.329, 19.087], [7.96, 6.046, 23.191], [0.957, 2.761, 17.392], [1.209, 7.336, 18.699], [7.966, 3.239, 23.244], [9.51, 7.191, 16.963], [6.216, 3.559, 21.429], [7.886, 4.782, 19.464], [7.967, 8.488, 23.245], [4.465, 8.485, 23.243], [7.964, 4.676, 21.719], [3.47, 5.74, 16.99], [7.839, 8.407, 17.301], [6.022, 0.656, 19.16], [4.739, 1.947, 18.429], [2.716, 3.556, 21.424], [4.463, 3.236, 23.243], [3.603, 7.353, 15.818], [7.96, 0.797, 23.193], [9.703, 0.837, 21.234], [3.811, 3.621, 14.666], [6.403, 6.788, 17.075], [0.968, 3.235, 23.242], [2.711, 0.832, 21.232], [2.843, 8.864, 19.087], [0.296, 1.388, 13.9], [4.573, 4.856, 19.598], [0.978, 7.902, 13.963], [0.755, 0.819, 17.57], [1.001, 9.821, 19.604], [9.66, 2.478, 18.568], [0.966, 9.923, 21.716], [9.714, 8.811, 21.429], [6.211, 0.836, 21.233], [0.962, 0.794, 23.186], [4.465, 4.674, 21.716], [2.712, 6.082, 21.232], [7.92, 10.349, 19.623], [7.988, 7.409, 19.051], [6.216, 7.337, 22.818], [6.209, 6.085, 21.231], [4.156, 3.07, 16.958], [0.537, 3.766, 15.616], [0.894, 5.004, 19.671], [4.466, 0.794, 23.189], [2.888, 7.757, 13.992], [6.216, 8.81, 21.43], [4.483, 9.927, 19.569], [9.703, 6.086, 21.232], [10.124, 5.562, 15.766], [8.173, 3.712, 17.897], [9.715, 3.561, 21.429], [2.716, 2.087, 22.816], [9.854, 0.482, 19.03], [4.465, 6.043, 23.188], [5.282, 8.256, 15.061], [7.268, 1.884, 17.872], [6.082, 4.21, 17.164], [4.118, 5.266, 12.599], [0.601, 8.72, 16.993], [6.484, 1.622, 13.539], [5.37, 5.596, 14.979], [9.282, 10.488, 14.318], [2.552, 3.644, 18.189], [5.959, 6.28, 19.216], [2.544, 2.094, 16.204], [10.003, 2.119, 12.345], [1.94, 2.6, 14.351], [9.946, 4.802, 17.653], [7.403, 5.218, 12.337], [1.114, 3.808, 12.695], [0.382, 9.338, 15.133], [4.255, 10.372, 15.089], [5.552, 1.71, 15.83], [9.38, 9.614, 17.605], [8.511, 1.022, 12.761]]}, "run_times": ["melt and quench of 2 cells with the learned potential PET-MAD, 64 runs (162 atoms): 1,986 to 4,595 s each on 4 vCPUs (AMD EPYC, Intel Xeon).", "r²SCAN relaxation, 125 runs (162 atoms): 136 to 668 s each on 16 vCPUs (AMD EPYC, Intel Xeon).", "HSE06 single point, 4 runs (162 atoms): 524 to 683 s each on 16 vCPUs (AMD EPYC)."]}